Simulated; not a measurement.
{"formula": "KGaS2", "space_group": "C2/c", "property": "relaxed structure and formation energy", "method": {"name": "r²SCAN", "program": "dft", "known_error": "On compounds other than oxides and halides in our tests, it missed measured formation enthalpies by 0.06 eV per atom and volumes by 1.6% on average. Its competing phases and elements may have used any of our builds. Put on one zero, their energies agreed within 0.13 meV per atom in nine of ten, but about one magnetic run in fifty ended in another state."}, "notes": ["A learned potential took the relaxation's first steps, and DFT finished it. No distortion of lower symmetry was looked for, except any that an order of spins or orbitals brings, so the crystal may be unstable against one.", "The hull is built from a list of measured and predicted phases of these elements, in the same method. Most of those were relaxed by a learned potential and then loosely by DFT, which in a few left the potential's cell as it was.", "A label such as K1 counts that element's sites, in the structure's order.", "The formation energy is relative to bcc K, α-Ga and orthorhombic S₈.", "The relaxed crystal is itself among the listed phases, one from the Materials Project.", "The gap in r²SCAN is typically 20 to 30% too narrow, by our tests."], "structure": {"cell": {"a": 10.455, "b": 10.455, "c": 14.838, "beta": 100.17}, "sites": [["K", "8f", 0.0358, 0.1875, 0.3899], ["K", "8f", 0.2152, 0.4383, 0.1107], ["Ga", "8f", 0.1018, 0.189, 0.6632], ["Ga", "8f", 0.1451, 0.4359, 0.8372], ["S", "4e", 0, 0.4328, 0.25], ["S", "4e", 0, 0.9425, 0.25], ["S", "8f", 0.045, 0.3125, 0.932], ["S", "8f", 0.2055, 0.0628, 0.5715], ["S", "8f", 0.2451, 0.1878, 0.2495]], "relaxed_in": "r²SCAN", "before_relaxation": {"source": "a calculated one from the Materials Project", "space_group": "C2/c", "cell": {"a": 10.457, "b": 10.458, "c": 14.844, "beta": 100.28}, "sites": [["K", "8f", 0.0365, 0.1887, 0.3906], ["K", "8f", 0.2153, 0.4383, 0.1108], ["Ga", "8f", 0.1015, 0.1887, 0.6634], ["Ga", "8f", 0.1456, 0.4359, 0.837], ["S", "4e", 0, 0.4328, 0.25], ["S", "4e", 0, 0.9432, 0.25], ["S", "8f", 0.046, 0.312, 0.9316], ["S", "8f", 0.2051, 0.0628, 0.5714], ["S", "8f", 0.2449, 0.1879, 0.2496]]}}, "values": {"formation_energy_eV_per_atom": -1.245, "energy_above_hull_meV_per_atom": 0, "cohesive_energy_eV_per_atom": 3.64, "band_gap_eV": 3.21, "gap_is_direct": true, "least_direct_gap_eV": 3.21, "density_g_per_cm3": 2.88, "volume_Å3_per_atom": 24.94, "magnetic_order": "none", "dimensions_of_bonding": 3, "is_polar": false, "nearest_neighbours_Å": {"Ga–S": 2.27, "K–S": 3.19}, "neighbours": {"K1 and K2": "8 S (6 at 3.19 to 3.31 and 2 at 3.73 to 3.76 Å) and 2 K at 3.68 to 3.71 Å", "Ga1 and Ga2": "4 S at 2.27 to 2.30 Å [GaS₄ tetrahedron]", "S1, S2 and S5": "2 Ga at 2.27 Å (106° apart) and 4 K at 3.28 to 3.31 Å", "S3 and S4": "2 Ga at 2.29 to 2.30 Å (106 to 109° apart) and 4 K (2 at 3.19 to 3.24 and 2 at 3.73 to 3.76 Å)"}, "shortest_distances_of_other_pairs_Å": {"Ga–Ga": 3.62, "K–Ga": 3.8}, "lowest_mixture_of_other_formulas": [{"formula": "K3GaS3", "space_group": "P2_1/c", "share_of_atoms": 0.583, "formation_energy_eV_per_atom": -1.329, "structure_is_from": "Alexandria"}, {"formula": "Ga2S3", "space_group": "Cc", "share_of_atoms": 0.417, "formation_energy_eV_per_atom": -0.813, "structure_is_from": "the Materials Project"}], "energy_above_that_mixture_meV_per_atom": -132}, "notes_on_the_results": {"notes": ["Through its 4 S, each Ga shares corners with 4 Ga (Ga–S–Ga 106 to 109°). That count leaves out K.", "Learned potentials relaxed some other structures of this formula and put them higher, and DFT didn't calculate them, so one may still be lower. Of those with another symmetry than this one, the nearest is in space group Pna2_1, and is estimated to lie about 75 meV per atom higher.", "No moments survive from a start with parallel spins.", "The band gap is direct, at Γ."]}, "run_times": {"relaxation_and_ground_state": ["The learned potential PET-MAD, first guess at the structure, which DFT may not use (32 atoms): 15 s on 4 vCPUs (AMD EPYC).", "r²SCAN single point, 2 runs (32 atoms): 13 s (16 k-points, spin-polarised) and 14 s (48 k-points) on 16 vCPUs (AMD EPYC).", "r²SCAN relaxation (32 atoms, 16 k-points, 4 steps): 14 s on 16 vCPUs (AMD EPYC).", "r²SCAN single point with band energies, 2 runs (32 atoms, 16 k-points): 11 s (bands at 10 k-points) and 26 s (bands at 51 k-points) on 16 vCPUs (AMD EPYC).", "Together these used 22 vCPU-minutes."]}}